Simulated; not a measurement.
{"formula": "Zr2AlC", "space_group": "P6_3/mmc", "property": "vacancy", "of": {"defect": "Al vacancy", "charge": 0}, "method": {"name": "r²SCAN supercell, relaxed in a fixed cell", "program": "dft", "known_error": "In 25 pure metals the vacancy's energy was 0.3 eV from the measured one on average and up to 1.1 eV off; no alloy or metallic compound was checked, and of magnetic compounds only two oxides, whose O vacancies were 0.3 and 0.9 eV too high."}, "notes": ["It is in a supercell of 72 atoms that repeats every 10.0 Å.", "In the compound the chemical potential of Al is at most its element's, and wherever it is lower, the vacancy costs less by as much."], "structure": {"cell": {"a": 3.319, "c": 14.583}, "sites": [["Zr", "4f", "1/3", "2/3", 0.5868], ["Al", "2c", "1/3", "2/3", 0.25], ["C", "2a", 0, 0, 0]], "relaxed_in": "r²SCAN", "starting_structure": "a calculated one from the Materials Project"}, "values": {"formation_energy_with_its_atom_put_in_its_element_eV": 2.41, "the_same_with_no_atom_moved_eV": 2.64, "element_as": "fcc Al (space group Fm-3m)", "change_of_net_moment_muB": 0.0}, "ground_state": {"method": "r²SCAN", "program": "dft", "energy_above_hull_meV_per_atom": 47, "magnetic_order": "none"}, "notes_on_the_results": {"notes": ["Relaxing moves the nearest atoms: 6 Zr by under 0.01 Å; 6 Al by 0.18 Å outwards.", "A learned potential (PET-OMat) gave DFT its first guess, and found no other low minimum by pushing the atoms around this vacancy."]}, "run_times": {"this_property": ["The learned potential PET-OMat, relaxations of a supercell with a vacancy (71 atoms, 1 defect position): 36 s on 16 vCPUs (AMD EPYC).", "r²SCAN relaxation in a fixed cell (71 atoms, 18 k-points, 5 steps): 5 s on one H100 GPU.", "r²SCAN relaxation in a fixed cell (72 atoms, 18 k-points, 4 steps): 73 s on 4 vCPUs (AMD EPYC 9R45).", "r²SCAN single point, 5 runs: from 10 s (8 atoms, 162 k-points) to 5.4 min (71 atoms, 18 k-points, spin-polarised) on 4 vCPUs, summing to 15 min.", "r²SCAN single point (8 atoms, 1,296 k-points): 23 s on 4 vCPUs (Intel Xeon Platinum 8375C).", "Together these used 76 vCPU-minutes and 5 s of an H100.", "Its runs, timed or not, include those on the perfect crystal, but not any shared ones behind its element's energy."]}}